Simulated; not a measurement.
{"formula": "C8H6Br2Cl2CuN4", "space_group": "P2_1/c", "property": "surface energy and band edges", "of": {"face": "(0 1 1)", "termination": "Cl, with N at 0.62 Å, half a plane of C2H2 at 1.11 Å, C at 1.50 Å, Cl at 1.73 Å and C at 2.48 Å beneath it as cut"}, "method": {"name": "r²SCAN+rVV10 on a slab, with HSE06 for the band edges that are marked so", "program": "dft", "known_error": "Magnets with a gap are untested, and on ten faces of other crystals ionisation energies were on average 0.8 eV too low in r²SCAN and 0.4 eV off in HSE06, and up to 1.7 and 1.1 too low."}, "notes": ["The slab was started in the crystal's magnetic order, and no other was tried at the face.", "Layers, chains or molecules can stay where the learned potential left them, with forces under the limit, so the outer atoms' moves are unsure.", "The moments are sizes, for each element's outermost atoms, however deep those lie. Each is within a sphere whose radius is about 0.4 of its atom's shortest bond, so a change in that bond at the face changes the value by that alone.", "The cut isn't flat, but goes round some atoms.", "The cut breaks no bond between nearest neighbours.", "The slab's atoms weren't shaken in DFT, so any distortion that orders the orbitals at the face may have been missed. In our tests with a U on six faces whose ions have a choice of orbitals, shaking lowered two surface energies, by 12 and 23%.", "The slab is bare and stoichiometric. A learned potential (PET-OMat) chose its cut and starting positions, from which r²SCAN+rVV10 relaxed it, with its middle held. A reconstruction may have been missed.", "The remaining notes are on the crystal's structure and ground state.", "r²SCAN binds monovalent Cu in halides too weakly against divalent Cu and the metal, by 0.3 to 0.5 eV for each Cu atom in our tests against measurement. So it makes the real CuCl, CuBr and CuI unstable, and halides with less Cu too stable.", "Without a U, the gap in r²SCAN+rVV10 of a compound with moments on an open d shell can be several times too narrow.", "r²SCAN+rVV10 can choose the wrong magnetic order, or give one to a crystal that really has none."], "values": {"surface_energy_J_per_m2": 0.16, "ionisation_energy_eV": 6.04, "electron_affinity_eV": 4.91, "ionisation_energy_hse06_eV": 6.73, "electron_affinity_hse06_eV": 4.08, "gap_at_face_eV": 1.13, "tensile_surface_stress_averaged_over_directions_N_per_m": 0.0, "outer_atoms_move_out_from_slab_middle_A": {"Cl": -0.1}, "moment_within_spheres_of_topmost_atoms_μB": {"Cu": 0.56}, "their_moment_within_spheres_in_the_crystal_μB": {"Cu": 0.56}}, "structure": {"cell": {"a": 3.821, "b": 9.99, "c": 15.998, "beta": 97.86}, "sites": [["Cu", "2a", 0, 0, 0], ["C", "4e", 0.0057, 0.1236, 0.8322], ["C", "4e", 0.0133, 0.7279, 0.7257], ["C", "4e", 0.14, 0.7296, 0.0674], ["C", "4e", 0.1698, 0.6294, 0.1285], ["N", "4e", 0.0523, 0.6468, 0.5883], ["N", "4e", 0.1009, 0.6479, 0.206], ["H", "4e", 0.0434, 0.2114, 0.7105], ["H", "4e", 0.0695, 0.0225, 0.8152], ["H", "4e", 0.1867, 0.7117, 0.0032], ["Br", "4e", 0.435, 0.1324, 0.0882], ["Cl", "4e", 0.3026, 0.029, 0.6023]], "relaxed_in": "r²SCAN+rVV10", "starting_structure": "a measured one from the Crystallography Open Database", "slab": {"atoms": 276, "thickness_A": 25.4, "surface_cell": {"a": 7.64, "b": 18.86, "gamma": 83.3}}}, "ground_state": {"method": "r²SCAN+rVV10", "program": "dft", "energy_above_hull_meV_per_atom": 286, "magnetic_order": "antiferromagnetic"}, "run_times": {"this_property": ["The learned potential PET-OMat, first guess at the structure, which DFT may not use (92 atoms): 46 s on 4 vCPUs (AMD EPYC).", "The learned potential PET-OMat, screening and relaxations of candidate slabs, 5 runs: from 10 s (at most 96 atoms) to 20 min (at most 200 atoms, 6 faces) on 16 vCPUs, summing to 37 min.", "r²SCAN+rVV10 relaxation in a fixed cell, 5 runs (spin-polarised, cell with vacuum): from 2.3 min (92 atoms, 6 k-points, 12 steps) to 5.3 min (184 atoms, 6 k-points, 6 steps) on 16 vCPUs (AMD EPYC), summing to 20 min.", "r²SCAN+rVV10 relaxation in a fixed cell (276 atoms, 6 k-points, spin-polarised, cell with vacuum, 5 steps): 5.0 min on 32 vCPUs (AMD EPYC).", "r²SCAN+rVV10 single point, 12 runs (spin-polarised): from 29 s (92 atoms, 18 k-points) to 7.3 min (276 atoms, 6 k-points, cell with vacuum) on 16 vCPUs, summing to 31 min.", "r²SCAN+rVV10 single point with band energies, 4 runs (spin-polarised): from 23 s (92 atoms, 8 k-points, bands at 1 k-point) to 11 min (276 atoms, 6 k-points, bands at 12 k-points, cell with vacuum) on 16 vCPUs (AMD EPYC), summing to 25 min.", "HSE06 single point with band energies (92 atoms, 4 k-points, bands at 2 k-points, spin-polarised): 70 s on 32 vCPUs (AMD EPYC).", "HSE06 single point, 3 runs (spin-polarised, cell with vacuum): from 3.2 min (92 atoms, 4 k-points) to 21 min (184 atoms, 4 k-points) on 16 vCPUs (AMD EPYC), summing to 33 min.", "Together these used 43 vCPU-hours.", "These runs were for 3 cuts of its faces together."]}}